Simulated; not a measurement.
{"formula": "BaMg2Bi2", "space_group": "P-3m1", "property": "point defect", "of": {"defect": "Er on Ba's site"}, "method": {"name": "HSE06 supercell at one k-point, with the atoms held where r²SCAN+rVV10 left them after a search in PBEsol, and corrected for its size, with the 4f electrons of Er held in the core, as many as Er³⁺ has", "program": "VASP 6.6.1, with our DFT code for the band gap and the permittivities, and pydefect 0.10.1 for the correction", "known_error": "This sort of defect wasn't checked systematically, but donors' levels deeper than 0.1 eV were 0.3 eV from measured ones on average, and anion vacancies' 0.5 eV; any level at which the 4f shell of Er gains or loses an electron is missing, and so is any charge that needs one."}, "notes": ["Charges from +1 to −1 were calculated, in a supercell of 50 atoms whose images lie 11.8 Å apart. There, at one mean-value k-point, away from Γ, VASP relaxed eight defect structures with PBEsol, and then, with r²SCAN+rVV10, the best at each charge that the defect held. A relaxation stops, often at its first step in the second functional, once it is predicted to gain under 4 meV more in the first or 8 meV in the second, and that gain is counted. One that runs out of steps may have up to 50 meV left. The size correction (after Kumagai and Oba) uses a static permittivity of 15.5 to 17.2 by axis.", "A shallow level's depth isn't the hybrid's own, since the model takes its mass and permittivity from the study in r²SCAN.", "The remaining notes are on the crystal's structure and ground state.", "The ground state's two gaps alone don't show whether spin–orbit coupling has inverted the bands.", "Without spin–orbit coupling, the gap in r²SCAN+rVV10 of a compound of Pb, Bi or Po can be far wider than the real one, as it is in PbTe and Bi₂Te₃.", "With spin–orbit coupling a gap in r²SCAN+rVV10 is usually too narrow, unless the bands are inverted, so it needn't be nearer the real one than the gap without."], "caution": "Some of these results are doubtful; see the notes after them.", "values": {"host_band_gap_eV": 1.12, "stable_charges": [1, 0], "transition_levels": [{"charges": "+1/0", "above_valence_band_eV": 1.12, "below_conduction_band_eV": 0.0, "kind": "shallow donor"}]}, "structure": {"cell": {"a": 4.864, "c": 8.247}, "sites": [["Ba", "1a", 0, 0, 0], ["Mg", "2d", "1/3", "2/3", 0.3778], ["Bi", "2d", "1/3", "2/3", 0.7357]], "relaxed_in": "r²SCAN+rVV10", "starting_structure": "a measured one from the Crystallography Open Database"}, "ground_state": {"method": "r²SCAN+rVV10", "program": "our DFT code", "energy_above_hull_meV_per_atom": 0, "magnetic_order": "none"}, "notes_on_the_results": {"notes": ["VASP then ran HSE06 on two of the defect's structures and on the perfect cell, with the atoms held. Those are the states that were stable in r²SCAN or might become so, and the hybrid hasn't tested any other charge. The valence-band top is the perfect cell's highest level, moved by r²SCAN's step from its k-point to the true top, and the gap of 1.1 eV is HSE06's by our DFT code. These values leave out spin–orbit coupling, which narrows the ground state's gap by 0.59 eV.", "As the Fermi level rises through the gap, the defect's charge goes from +1 to 0. (+1/0) is shallow: no deeper state of its electron was found, and a hydrogen-like model with a calculated band mass of 0.1 free-electron masses binds it by under 0.01 eV. No negative state was found to be stable in the gap.", "Counting from the valence-band top, the study from r²SCAN+rVV10's energies, in the same gap, has (+1/0) shallow, under 0.01 eV from the conduction-band bottom by a hydrogen-like model.", "At a charge of +1, it has 6 Bi at 3.34 Å and 6 Mg at 4.19 Å, where Ba had 6 Bi at 3.56 Å and 6 Mg at 4.19 Å.", "In HSE06 some of the charge is in a band at a charge of 0, so that state is left out.", "The 4f electrons of Er are held in the core, so any band edge, level or trapping that they would bring is left out. At a charge of −1 the extra electrons spread widely from each of the search's usual starting structures that settled in PBEsol, whose conduction band lies too low. So four distorted starting structures were relaxed again at a k-point where that band lies 0.18 eV higher. None gave a settled structure with those electrons localised in the gap. A DX centre isn't ruled out.", "These further numbers aren't settled. A state at a charge of 0 isn't counted, since some of the charge is in a band. If it is counted, then by HSE06's own states, at +1 and 0, (+1/0) lies 0.07 eV inside the conduction band. The energy of so spread an electron depends on the cell. At its one k-point, the perfect crystal's lowest empty level lies 0.28 eV above the conduction-band bottom, and the electron gains up to 0.08 eV by exchange with itself.", "Places off the site weren't searched at a charge of +1, and so small an ion may lie lower at one. Only the nearest neighbours are listed, so longer bonds may be left out."]}, "run_times": {"this_property": ["Our DFT code, r²SCAN single point, 2 runs (5 atoms): 4 s (75 k-points) and 6 s (288 k-points) on 4 vCPUs (AMD EPYC).", "Our DFT code, r²SCAN single point with band energies, 4 runs (5 atoms): from 5 s (75 k-points, bands at 12 k-points) to 8 s (75 k-points, bands at 68 k-points) on 4 vCPUs (AMD EPYC), summing to 26 s.", "Our DFT code, HSE06 single point with band energies (5 atoms, 144 k-points, bands at 2 k-points): 38 s on 16 vCPUs (AMD EPYC).", "Our DFT code, r²SCAN DFPT Γ-point phonons, permittivity and Born charges with their ground state (5 atoms, 196 k-points, 847-point k-mesh for the density and further k-points of its own for the field's response): 57 s on 16 vCPUs (AMD EPYC).", "pydefect, finite-size charge corrections, 8 runs: 1 to 2 s each on 4 vCPUs (Intel Xeon), summing to 15 s.", "Its runs, timed or not, include those on the perfect crystal, and the semilocal search for the defect's structures."]}}